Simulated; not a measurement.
{"formula": "K2NaPbF6", "space_group": "P2_1/c", "property": "electric field gradients and quadrupole couplings", "method": {"name": "r²SCAN", "program": "dft", "known_error": "In our tests on 74 crystals, none a known magnet or with a U, 83 quadrupole couplings lay typically 10% from the measured ones, but small ones can be far off, and in four salts with nearly degenerate d orbitals Fe's Mössbauer splittings were mostly 1.6 to 3 times too large."}, "notes": ["The gradients are for atoms at rest. Vzz is the tensor's principal value of largest size. A coupling is the size of eQVzz/h, for the isotope's tabulated quadrupole moment Q (Stone, IAEA, INDC(NDS)-0833, 2021). A site's number counts its element's sites in the structure's order.", "Spin–orbit coupling is left out, which can move the gradients at and beside Pb. In our tests it moved some heavy elements' by next to nothing, and Bi's in Bi₂Se₃ by over half.", "We haven't compared a gradient at Pb with measurement, so the known error doesn't cover it.", "The gradients are those of the magnetic state, whose order, uneven filling of the orbitals or slight distortion can give a site a gradient or an asymmetry that the structure's symmetry forbids. Where it makes a site's atoms differ, the largest is given. An NQR line leaves out the hyperfine field of that order, which would split it.", "The remaining notes are on the crystal's structure and ground state.", "r²SCAN can choose the wrong magnetic order, or give one to a crystal that really has none."], "caution": "The crystal's structure or ground state is in some doubt; see the notes after the results.", "structure": {"cell": {"a": 6.134, "b": 6.287, "c": 10.604, "beta": 124.77}, "sites": [["K", "4e", 0.2347, 0.049, 0.7484], ["Na", "2a", 0, 0, 0], ["Pb", "2d", 0.5, 0, 0.5], ["F", "4e", 0.1625, 0.2042, 0.4545], ["F", "4e", 0.2486, 0.7112, 0.4509], ["F", "4e", 0.3411, 0.0313, 0.2515]], "relaxed_in": "r²SCAN", "starting_structure": "a calculated one from the Alexandria database"}, "values": {"sites": {"K": {"Vzz_1e21_V_per_m2": -1.18, "asymmetry": 0.34, "isotope": "39K", "quadrupole_coupling_size_MHz": 1.72, "highest_NQR_line_MHz": 0.878}, "Na": {"Vzz_1e21_V_per_m2": -0.154, "asymmetry": 0.21, "Vzz_axis": "at 25° to its shortest bond (to F)", "isotope": "23Na", "quadrupole_coupling_size_MHz": 0.387, "highest_NQR_line_MHz": 0.195}, "Pb": {"Vzz_1e21_V_per_m2": 2.41, "asymmetry": 0.69}, "F1": {"Vzz_1e21_V_per_m2": 7.94, "asymmetry": 0.08}, "F2": {"Vzz_1e21_V_per_m2": 7.98, "asymmetry": 0.07}, "F3": {"Vzz_1e21_V_per_m2": 8.09, "asymmetry": 0.02}}}, "ground_state": {"method": "r²SCAN", "program": "dft", "energy_above_hull_meV_per_atom": 56, "magnetic_order": "antiferromagnetic"}, "notes_on_the_results": {"notes": ["The remaining notes are on the crystal's structure and ground state.", "In r²SCAN, a gap as narrow as this crystal's is often half the real one, or less.", "By the formula's charges, its Pb has a partly filled s shell, so in the real crystal those ions may split into two valences, and have no moments. In our tests the lowest forms of BaBiO₃, SrBiO₃ and BiO₂ had two Bi sites and no moments."]}, "run_times": {"this_property": ["r²SCAN single point with electric field gradients (20 atoms, 120 k-points, spin-polarised): 43 s on 16 vCPUs (Intel Xeon)."]}}